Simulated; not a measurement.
{"formula": "TiCrSi4", "space_group": "P2", "property": "magnetic moments under pressure", "method": {"name": "r²SCAN, from cells of slightly less and more volume with the shape and atoms relaxed, at 0 K", "program": "dft", "known_error": "In our tests of r²SCAN on three strongly magnetic metals, the net moment's fall with pressure was within 12% of the measured one in two of them, but three times too small in YFe₂, and in 29 crystals whose d ln m/d ln V was 1 or more, another meta-GGA found no magnetic order in half, and typically differed by a factor of two in the rest."}, "notes": ["The remaining notes are on the crystal's structure and ground state.", "r²SCAN puts the magnetic metals Cr, Fe and Co too low in energy beside many of their compounds, so one that has been made can seem unstable, most of all where that element is among its competing phases.", "r²SCAN can give a metal moments that are too large, or that the real one lacks, and can choose the wrong order."], "values": {"log_moment_slope_with_log_volume": 8.49, "hydrostatic_bulk_modulus_GPa": 159}, "structure": {"cell": {"a": 4.56, "b": 12.728, "c": 4.575, "beta": 119.59}, "sites": [["Ti", "1a", 0, 0, 0], ["Ti", "1a", 0, 0.4967, 0], ["Ti", "1c", 0.5, 0.6634, 0], ["Cr", "1b", 0, 0.3279, 0.5], ["Cr", "1b", 0, 0.8339, 0.5], ["Cr", "1c", 0.5, 0.165, 0], ["Si", "2e", 0.1743, 0.1662, 0.3432], ["Si", "2e", 0.1787, 0.6677, 0.3427], ["Si", "2e", 0.3353, 0.4937, 0.6559], ["Si", "2e", 0.3352, 0.8324, 0.171], ["Si", "2e", 0.3401, 0.328, 0.1699], ["Si", "2e", 0.3401, 0.9986, 0.6619]], "relaxed_in": "r²SCAN", "starting_structure": "a calculated one from the Materials Project"}, "ground_state": {"method": "r²SCAN", "program": "dft", "energy_above_hull_meV_per_atom": 71, "magnetic_order": "antiferromagnetic"}, "notes_on_the_results": {"notes": ["With 2% less and more volume (steps of 0.02 in ln V), and the shape and atoms relaxed, in the same magnetic order, the pressure changes by +3.36 and −3.00 GPa, which is a bulk modulus of 159 GPa. Each 1% of volume changes a by 0.34%, b by 0.28% and c by 0.36%, and the angles too.", "The integral of the spin density's size, which is 0.20 μB per atom, changes by −16.16% when squeezed and by +17.79% when stretched, so d ln m/d ln V is 8.49."]}, "run_times": {"this_property": ["r²SCAN relaxation in a fixed cell, 7 runs (36 atoms, 192 k-points, spin-polarised): from 2.9 min (2 steps) to 13 min (3 steps) on 16 vCPUs, summing to 62 min."]}}